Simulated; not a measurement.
{"formula": "BaSrCa2Ag4", "space_group": "R-3m", "property": "relaxed structure and formation energy", "method": {"name": "r²SCAN", "program": "dft", "known_error": "On alloys and other crystals with few anions or none in our tests, it missed measured formation enthalpies by 0.05 eV per atom and volumes by 1.5% on average. Its competing phases and elements may have used any of our builds. Put on one zero, their energies agreed within 0.13 meV per atom in nine of ten, but about one magnetic run in fifty ended in another state."}, "notes": ["A learned potential took the relaxation's first steps, and DFT finished it. No distortion of lower symmetry was looked for, except any that an order of spins or orbitals brings, so the crystal may be unstable against one.", "The hull is built from a list of measured and predicted phases of these elements, in the same method. Most of those were relaxed by a learned potential and then loosely by DFT, which in a few left the potential's cell as it was.", "In our tests the cohesive energies of 22 transition metals missed by 0.4 eV per atom on average, and a compound carries its elements' errors in proportion.", "The states at the Fermi level are averaged over about 0.1 eV.", "A label such as Ag1 counts that element's sites, in the structure's order.", "The formation energy is relative to bcc Ba, fcc Sr (ferromagnetic in r²SCAN, unlike the real metal; the moments lower that metal by about 8 meV per Sr atom), fcc Ca and fcc Ag.", "Our list of phases has no other structure of this formula, so none was compared."], "values": {"formation_energy_eV_per_atom": -0.22, "energy_above_hull_meV_per_atom": 73, "cohesive_energy_eV_per_atom": 2.65, "band_gap_eV": 0.0, "states_at_fermi_level_per_eV_per_atom": 0.78, "unenhanced_sommerfeld_coefficient_mJ_per_K2_per_mol_of_atoms": 1.83, "density_g_per_cm3": 5.34, "volume_Å3_per_atom": 28.64, "magnetic_order": "none", "dimensions_of_bonding": 3, "is_polar": false, "nearest_neighbours_Å": {"Ca–Ag": 3.23, "Sr–Ag": 3.24, "Ba–Ag": 3.37}, "neighbours": {"Ba": "8 Ag (6 at 3.37 and 2 at 3.41 Å) and 6 Ca at 3.88 Å", "Sr": "8 Ag (2 at 3.24 and 6 at 3.32 Å) and 6 Ca at 3.83 Å", "Ca": "8 Ag at 3.23 to 3.49 Å, 3 Sr at 3.83 Å and 3 Ba at 3.88 Å", "Ag1": "4 Ca (1 at 3.23 and 3 at 3.34 Å), 3 Sr at 3.32 Å, 1 Ba at 3.41 Å and 6 Ag (3 at 3.78 and 3 at 3.84 Å)", "Ag2": "1 Sr at 3.24 Å, 4 Ca (3 at 3.32 and 1 at 3.49 Å) and 3 Ba at 3.37 Å"}, "lowest_mixture_of_other_formulas": [{"formula": "CaAg", "space_group": "Pnma", "share_of_atoms": 0.5, "formation_energy_eV_per_atom": -0.308, "structure_is_by_analogy": true}, {"formula": "BaAg", "space_group": "Pnma", "share_of_atoms": 0.25, "formation_energy_eV_per_atom": -0.267, "structure_is_from": "the Materials Project"}, {"formula": "SrAg", "space_group": "Pnma", "share_of_atoms": 0.25, "formation_energy_eV_per_atom": -0.29, "structure_is_from": "the Materials Project"}], "energy_above_that_mixture_meV_per_atom": 73}, "structure": {"cell": {"a": 5.449, "c": 26.725}, "sites": [["Ba", "3a", 0, 0, 0], ["Sr", "3b", 0, 0, 0.5], ["Ca", "6c", 0, 0, 0.2482], ["Ag", "6c", 0, 0, 0.1275], ["Ag", "6c", 0, 0, 0.3786]], "relaxed_in": "r²SCAN", "before_relaxation": {"source": "a calculated one from the Alexandria database", "space_group": "R-3m", "cell": {"a": 5.489, "c": 26.977}, "sites": [["Ba", "3a", 0, 0, 0], ["Sr", "3b", 0, 0, 0.5], ["Ca", "6c", 0, 0, 0.2484], ["Ag", "6c", 0, 0, 0.1277], ["Ag", "6c", 0, 0, 0.3785]]}}, "notes_on_the_results": {"notes": ["The CaAg in the mixture lies 2 meV per atom below a measured form, which is in space group Cmcm (COD 1509163).", "No lower state came from starting with parallel spins."]}, "run_times": {"relaxation_and_ground_state": ["The learned potential PET-MAD, first guess at the structure, which DFT may not use (8 atoms): 16 s on 4 vCPUs (AMD EPYC).", "r²SCAN single point, 5 runs (8 atoms): from 12 s (196 k-points, light settings) to 33 s (196 k-points, spin-polarised, light settings) on 4 vCPUs (Intel Xeon), summing to 1.8 min.", "r²SCAN relaxation (8 atoms, 196 k-points, 4 steps): 7 s on 16 vCPUs (Intel Xeon).", "r²SCAN single point with band energies (8 atoms, 196 k-points, bands at 98 k-points): 37 s on 4 vCPUs (Intel Xeon).", "Together these used 13 vCPU-minutes."]}}